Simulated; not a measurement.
{"formula": "C7H7Cl2NO2S", "space_group": "P-1", "property": "orbital make-up of the electronic states", "method": {"name": "r²SCAN+rVV10, with Löwdin's projections of the states", "program": "our DFT code", "known_error": "In our tests on 61 crystals, our DFT code and VASP agreed within 0.05 eV on a centre and 1 point on a share nine times in ten, but another choice of orbitals often changes a share by 10 to 60% of itself, and typically moves a centre by 0.1 eV, or by 0.3 for an early metal's d and 0.7 for a metal's p."}, "notes": ["Our DFT code projects the states on free atoms' orbitals, made orthogonal by Löwdin's method, and our own script averages over energy, so counts and shares are approximate.", "A shell's centre is the mean energy of the middle 80% of its filled states, over all its element's atoms, and its marks are the means around their 10% and 90% points. Its count includes its share of the bonds, so a formally empty shell has one too.", "Energies are from the valence-band top, and states are counted down to −12 eV. A shell may have gaps between its marks, so its centre is a mean and needn't be a level. Weight in a distant band can pull a mark far out, and the centre too.", "The shares of the highest filled and the lowest empty state are means over any states that are degenerate with them. Those within 0.3 eV can differ, since a flatter band nearby can outweigh that state.", "The rest of the states lies in shells that aren't named, such as most elements' outer s, or in no orbital, as between the atoms.", "The remaining notes are on the crystal's structure and ground state.", "In a crystal of molecules, the gap in r²SCAN+rVV10 was typically 35 to 45% narrower than by G₀W₀ in our tests."], "caution": "Some of these results are doubtful; see the notes after them.", "structure": {"cell": {"a": 5.848, "b": 8.007, "c": 9.909, "alpha": 95.24, "beta": 102.25, "gamma": 88.48}, "sites": [["C", "2i", 0.0098, 0.1818, 0.3384], ["C", "2i", 0.0348, 0.7207, 0.3889], ["C", "2i", 0.1576, 0.3258, 0.5621], ["C", "2i", 0.1827, 0.2783, 0.428], ["C", "2i", 0.1849, 0.8644, 0.6129], ["C", "2i", 0.2064, 0.8174, 0.4779], ["C", "2i", 0.2746, 0.7128, 0.9844], ["H", "2i", 0.0501, 0.6814, 0.2838], ["H", "2i", 0.0355, 0.9861, 0.838], ["H", "2i", 0.3348, 0.3144, 0.3921], ["H", "2i", 0.2891, 0.6286, 0.0662], ["H", "2i", 0.3547, 0.657, 0.9011], ["H", "2i", 0.3584, 0.8555, 0.4426], ["H", "2i", 0.3515, 0.8347, 0.0242], ["O", "2i", 0.1276, 0.168, 0.9763], ["O", "2i", 0.1295, 0.4118, 0.1499], ["N", "2i", 0.0398, 0.1259, 0.2041], ["S", "2i", 0.0263, 0.2565, 0.0833], ["Cl", "2i", 0.3801, 0.4406, 0.6728], ["Cl", "2i", 0.4055, 0.9786, 0.7246]], "relaxed_in": "r²SCAN+rVV10", "starting_structure": "a measured one from the Crystallography Open Database"}, "values": {"filled_shells": {"C 2p": {"electrons_per_atom": 2.8, "centre_eV": -5.12, "lower_mark_eV": -9.3, "upper_mark_eV": -1.1}, "H 1s": {"electrons_per_atom": 0.6, "centre_eV": -6.19, "lower_mark_eV": -10.0, "upper_mark_eV": -3.7}, "O 2p": {"electrons_per_atom": 4.8, "centre_eV": -3.79, "lower_mark_eV": -7.4, "upper_mark_eV": -2.3}, "N 2p": {"electrons_per_atom": 4.0, "centre_eV": -5.51, "lower_mark_eV": -10.6, "upper_mark_eV": -1.2}, "S 3p": {"electrons_per_atom": 1.5, "centre_eV": -7.37, "lower_mark_eV": -9.7, "upper_mark_eV": -4.9}, "Cl 3p": {"electrons_per_atom": 5.1, "centre_eV": -3.3, "lower_mark_eV": -6.6, "upper_mark_eV": -1.6}}, "shares_within_0.3_eV_of_the_valence_band_top_percent": {"C 2p": 60, "Cl 3p": 31, "N 2p": 6, "the rest": 2}, "shares_within_0.3_eV_of_the_conduction_band_bottom_percent": {"C 2p": 86, "Cl 3p": 1, "S 3p": 1, "N 2p": 1, "H 1s": 1, "O 2p": 1, "the rest": 9}, "shares_of_the_highest_filled_state_percent": {"C 2p": 57, "Cl 3p": 32, "N 2p": 9, "the rest": 2}, "shares_of_the_lowest_empty_state_percent": {"C 2p": 88, "N 2p": 1, "S 3p": 1, "O 2p": 1, "the rest": 8}}, "ground_state": {"method": "r²SCAN+rVV10", "program": "our DFT code", "energy_above_hull_meV_per_atom": 290, "magnetic_order": "none"}, "notes_on_the_results": {"notes": ["What a shell has below the lowest energy that is counted, as in the 2s bands of N, O and F, is left out, so its count can be short. That limit may run through a band here, so the marks and centres of H 1s and N 2p may depend on it.", "The remaining notes are on the crystal's structure and ground state.", "Its volume ends 6% smaller than in the measured structure from which it began. The calculation leaves out thermal and zero-point expansion."]}, "run_times": {"this_property": ["Our DFT code, r²SCAN+rVV10 single point with density of states (40 atoms, 60 k-points, 420-point k-mesh for the density of states): 74 s on 16 vCPUs (AMD EPYC)."]}}